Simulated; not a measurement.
{"formula": "FrRu2O8", "space_group": "R-3m", "property": "electric field gradients and quadrupole couplings", "method": {"name": "r²SCAN", "program": "dft", "known_error": "In our tests on 74 crystals, none a known magnet or with a U, 83 quadrupole couplings lay typically 10% from the measured ones, but small ones can be far off, and in four salts with nearly degenerate d orbitals Fe's Mössbauer splittings were mostly 1.6 to 3 times too large."}, "notes": ["The gradients are for atoms at rest. Vzz is the tensor's principal value of largest size. A coupling is the size of eQVzz/h, for the isotope's tabulated quadrupole moment Q (Stone, IAEA, INDC(NDS)-0833, 2021). A site's number counts its element's sites in the structure's order.", "We haven't compared a gradient at Fr with measurement, so the known error doesn't cover it.", "The gradients are those of the magnetic state, whose order, uneven filling of the orbitals or slight distortion can give a site a gradient or an asymmetry that the structure's symmetry forbids. Where it makes a site's atoms differ, the largest is given. An NQR line leaves out the hyperfine field of that order, which would split it.", "The values leave out spin–orbit coupling.", "The remaining notes are on the crystal's structure and ground state.", "Nearly all the compounds of Fr from which the hull is built are copies of like elements' compounds, so a missing competing phase is likelier than usual.", "Without a U, r²SCAN can turn an insulating oxide or halide with moments into a metal.", "r²SCAN can give a metal moments that are too large, or that the real one lacks, and can choose the wrong order."], "caution": "Some of these results are doubtful; see the notes after them.", "structure": {"cell": {"a": 5.885, "c": 21.353}, "sites": [["Fr", "3a", 0, 0, 0], ["Ru", "6c", 0, 0, 0.2295], ["O", "6c", 0, 0, 0.1495], ["O", "18h", 0.1564, 0.8436, 0.2574]], "relaxed_in": "r²SCAN", "starting_structure": "a guess, made by putting other elements into another crystal's structure, with its cell estimated from like compounds, by learned potentials and a fit to DFT's volumes"}, "values": {"sites": {"Fr": {"Vzz_1e21_V_per_m2": -5.57, "asymmetry": 0.0}, "Ru": {"Vzz_1e21_V_per_m2": -2.22, "asymmetry": 0.0, "isotope": "101Ru", "quadrupole_coupling_size_MHz": 24.7, "highest_NQR_line_MHz": 7.42}, "O1": {"Vzz_1e21_V_per_m2": 6.61, "asymmetry": 0.0, "Vzz_axis": "along c (towards a neighbouring Ru)", "isotope": "17O", "quadrupole_coupling_size_MHz": 4.09, "highest_NQR_line_MHz": 1.23}, "O2": {"Vzz_1e21_V_per_m2": 6.31, "asymmetry": 0.07, "Vzz_axis": "towards a neighbouring Ru", "isotope": "17O", "quadrupole_coupling_size_MHz": 3.9, "highest_NQR_line_MHz": 1.17}}}, "ground_state": {"method": "r²SCAN", "program": "dft", "energy_above_hull_meV_per_atom": 25, "magnetic_order": "ferromagnetic"}, "notes_on_the_results": {"notes": ["By Löwdin's projections, O1's p orbital along the axis of Vzz holds 1.43 electrons, and the two across it 1.62 each on average; O2's p orbital along the axis of Vzz holds 1.42 electrons, and the two across it 1.60 each on average. These counts move charge from anions to cations, so they compare only between sites with like neighbours, and to about 0.03 electron. In our tests an imbalance of under 0.2 electron followed the gradient poorly.", "At Fr and Ru, a coarser mesh of k-points may change the gradient by up to a quarter, or by 0.04 × 10²¹ V/m² where it is small.", "The remaining notes are on the crystal's structure and ground state.", "The crystal's relaxation began in space group C2/m with 11 atoms in the primitive cell, and ended within 0.03 Å of the higher symmetry of space group R-3m.", "The ground state's Fermi level lies about 0.2 eV above a gap of about 2.6 eV, with 1 electron between them for every 11 atoms."]}, "run_times": {"this_property": ["r²SCAN single point with electric field gradients, 2 runs (11 atoms, spin-polarised): 65 s (420 k-points) and 2.0 min (945 k-points) on 16 vCPUs (Intel Xeon).", "r²SCAN single point (11 atoms, 576 k-points, spin-polarised): 85 s on 16 vCPUs (Intel Xeon).", "Together these used 71 vCPU-minutes."]}}